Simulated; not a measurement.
{"formula": "C3H5N3O4S", "space_group": "P-1", "property": "orbital make-up of the electronic states", "method": {"name": "r²SCAN+rVV10, with Löwdin's projections of the states", "program": "our DFT code", "known_error": "In our tests on 61 crystals, our DFT code and VASP agreed within 0.05 eV on a centre and 1 point on a share nine times in ten, but another choice of orbitals often changes a share by 10 to 60% of itself, and typically moves a centre by 0.1 eV, or by 0.3 for an early metal's d and 0.7 for a metal's p."}, "notes": ["Our DFT code projects the states on free atoms' orbitals, made orthogonal by Löwdin's method, and our own script averages over energy, so counts and shares are approximate.", "A shell's centre is the mean energy of the middle 80% of its filled states, over all its element's atoms, and its marks are the means around their 10% and 90% points. Its count includes its share of the bonds, so a formally empty shell has one too.", "Energies are from the valence-band top, and states are counted down to −12 eV. A shell may have gaps between its marks, so its centre is a mean and needn't be a level. Weight in a distant band can pull a mark far out, and the centre too.", "The shares of the highest filled and the lowest empty state are means over any states that are degenerate with them. Those within 0.3 eV can differ, since a flatter band nearby can outweigh that state.", "The rest of the states lies in shells that aren't named, such as most elements' outer s, or in no orbital, as between the atoms.", "The remaining notes are on the crystal's structure and ground state.", "In a crystal of molecules, the gap in r²SCAN+rVV10 was typically 35 to 45% narrower than by G₀W₀ in our tests."], "caution": "Some of these results are doubtful; see the notes after them.", "values": {"filled_shells": {"C 2p": {"electrons_per_atom": 2.3, "centre_eV": -5.17, "lower_mark_eV": -9.1, "upper_mark_eV": -2.4}, "H 1s": {"electrons_per_atom": 0.6, "centre_eV": -5.89, "lower_mark_eV": -9.6, "upper_mark_eV": -3.2}, "O 2p": {"electrons_per_atom": 4.6, "centre_eV": -3.39, "lower_mark_eV": -7.4, "upper_mark_eV": -0.6}, "N 2p": {"electrons_per_atom": 3.8, "centre_eV": -4.51, "lower_mark_eV": -10.3, "upper_mark_eV": -0.2}, "S 3p": {"electrons_per_atom": 1.5, "centre_eV": -6.72, "lower_mark_eV": -10.2, "upper_mark_eV": -4.1}}, "shares_within_0.3_eV_of_the_valence_band_top_percent": {"N 2p": 61, "O 2p": 32, "C 2p": 2, "H 1s": 1, "S 3p": 1, "the rest": 3}, "shares_within_0.3_eV_of_the_conduction_band_bottom_percent": {"C 2p": 50, "O 2p": 21, "N 2p": 15, "S 3p": 5, "H 1s": 1, "the rest": 9}, "shares_of_the_highest_filled_state_percent": {"N 2p": 76, "O 2p": 18, "C 2p": 2, "H 1s": 1, "S 3p": 1, "the rest": 2}, "shares_of_the_lowest_empty_state_percent": {"C 2p": 48, "O 2p": 21, "N 2p": 16, "S 3p": 6, "H 1s": 1, "the rest": 8}}, "structure": {"cell": {"a": 5.323, "b": 7.758, "c": 8.489, "alpha": 106.24, "beta": 100.96, "gamma": 103.7}, "sites": [["C", "2i", 0.0417, 0.1102, 0.3321], ["C", "2i", 0.2822, 0.7364, 0.2739], ["C", "2i", 0.4095, 0.2598, 0.2952], ["H", "2i", 0.2334, 0.7782, 0.3955], ["H", "2i", 0.2718, 0.5881, 0.2302], ["H", "2i", 0.2834, 0.6342, 0.7915], ["H", "2i", 0.3141, 0.4837, 0.5996], ["H", "2i", 0.4781, 0.8245, 0.2784], ["O", "2i", 0.0885, 0.7097, 0.9574], ["O", "2i", 0.1552, 0.9358, 0.6194], ["O", "2i", 0.2289, 0.3164, 0.8655], ["O", "2i", 0.3299, 0.0954, 0.1625], ["N", "2i", 0.0788, 0.9964, 0.1769], ["N", "2i", 0.2528, 0.2725, 0.3983], ["N", "2i", 0.3745, 0.6115, 0.6964], ["S", "2i", 0.0349, 0.7605, 0.1212]], "relaxed_in": "r²SCAN+rVV10", "starting_structure": "a measured one from the Crystallography Open Database"}, "ground_state": {"method": "r²SCAN+rVV10", "program": "our DFT code", "energy_above_hull_meV_per_atom": 290, "magnetic_order": "none"}, "notes_on_the_results": {"notes": ["What a shell has below the lowest energy that is counted, as in the 2s bands of N, O and F, is left out, so its count can be short. That limit may run through a band here, so the marks and centres of N 2p and S 3p may depend on it.", "The remaining notes are on the crystal's structure and ground state.", "Its volume ends 6% smaller than in the measured structure from which it began. The calculation leaves out thermal and zero-point expansion."]}, "run_times": {"this_property": ["Our DFT code, r²SCAN+rVV10 single point with density of states (32 atoms, 80 k-points, 616-point k-mesh for the density of states): 65 s on 16 vCPUs (AMD EPYC)."]}}